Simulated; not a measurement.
{"material": "amorphous CaO on monolayer WSe₂", "family": "amorphous insulators on monolayer channels", "design": {"channel": "WSe2", "host": "Ca", "guest": null, "share": 0.5, "nitrogen": 0}, "what": "one periodic stack of amorphous CaO and monolayer WSe₂, with two interfaces", "formula": "Ca66W12H8O70Se24", "method": "A stack is periodic, with one perfect trigonal prismatic sheet of 12 formula units between the two faces of a film of the insulator. The film was melted and quenched alone by the learned potential PET-MAD, with every mass set to 25 u, and four hydrogens on each face, which extra anions balance (two H₂O in an oxide). Restraints kept it within 21 Å, the anions apart, and each hydrogen on an anion near its face. That potential, with D3's dispersion, laid the sheet on the film and set the stack's height. Then r²SCAN+rVV10 relaxed its atoms for up to about eight steps at Γ, and r²SCAN at one other k-point lined up the sheet and the film's middle by the potentials at their atoms. The insulator's edges are medians over 6 cells of the glass alone, which PET-MAD quenched and r²SCAN relaxed. They are from PBE0 with 1/ε∞ of exact exchange, in one snapshot of PET-MAD's zero-point and 300 K vibrations. The sheet is cut from the 2H crystal, as r²SCAN+rVV10 relaxes that. Its edges are the free sheet's in HSE06, each moved as spin–orbit coupling moves r²SCAN's. The code is our DFT code, but for the crystal, the spin–orbit shifts and the glass's ε∞, which are VASP's.", "check_against_measurements": {"summary": "This method failed its check, against 20 barriers for holes by photoemission on MoS₂ and WS₂ of one or more layers. A change of insulator was 1.31 eV off (root mean square), where 0.5 was allowed and predicting no change gives 1.28. The values were 1.0 eV off, and the worst, one each of TiO₂ and ZnO, 2.5 eV. Three changes of channel on silica were 0.95 eV off, against 0.57. Six conduction edges by internal photoemission were from 0.4 eV too low to 1.4 eV too high. These figures are from before hydrogen was tethered to the anions in the melt. The channel's gap, which the barrier for electrons subtracts, is unchecked, as are the density, the permittivity and the bonds.", "properties": {}}, "caveats": ["The barriers rest on the dipoles of the film's faces, which the potential and the assumed amount of hydrogen set, and the standard errors leave that out. The potential feels no long-range field, and nothing keeps a film unpolarised. So a stack's barriers are for the film's middle, between faces whose own can differ by 2 eV. An insulator that is grown on a sheet may meet it quite differently, and its screening of the sheet's gap isn't included.", "A stack has a gap if r²SCAN gives it over 0.3 eV at its one k-point. The others are averaged in, and the mean is unsound if they are the majority.", "By our own rule, a cell is partly crystallised if its cations' strongest Bragg peak is over half a perfect crystal's. Glassy ones have 0.15 to 0.4 of it, and some lie between.", "The hybrid's gaps of these glasses can miss those of real films by about 2 eV either way. Silica's is 9.9 eV against a measured 8.9 (Afanas'ev and Stesmans, 2000).", "The quick quench leaves defects in some films, such as molecules of water, or silicon with under four anions."], "caution": "Some of these results are doubtful; see the notes after them.", "this_stack": {"electron_barrier_ev": 3.145, "hole_barrier_ev": -0.14, "r2scan_gap_at_one_k_point_ev": 0.189}, "mean_of_all_stacks": {"electron_barrier_ev": 2.471, "hole_barrier_ev": 0.534, "percent_with_a_gap": 81.25}, "partly_crystallised": false, "strongest_bragg_peak_of_the_cations": 0.319, "closest_pair_across_without_hydrogen": {"atoms": "Se–O", "angstrom": 2.93}, "hydrogens_on_no_anion": 0, "oxygens_with_two_or_more_hydrogens": 0, "quench_ps": 15.0, "structure_from_learned_potential": {"lattice_angstrom": [[11.424, 0.0, 0.0], [-5.712, 9.894, 0.0], [0.0, 0.0, 26.707]], "sites_fractional": [["W", 0.1225, 0.6723, 0.0522], ["Se", 0.7897, 0.3391, 0.9898], ["Se", 0.7876, 0.3384, 0.1151], ["W", 0.2892, 0.0054, 0.0512], ["Se", 0.9561, 0.671, 0.9895], ["Se", 0.9561, 0.6728, 0.1139], ["W", 0.1218, 0.1721, 0.051], ["Se", 0.7905, 0.8395, 0.9889], ["Se", 0.7907, 0.8395, 0.1129], ["W", 0.2879, 0.5066, 0.0513], ["Se", 0.955, 0.1739, 0.99], ["Se", 0.9564, 0.171, 0.1145], ["W", 0.4567, 0.8398, 0.0514], ["Se", 0.1172, 0.5032, 0.9915], ["Se", 0.1229, 0.5063, 0.115], ["W", 0.4559, 0.3402, 0.0512], ["Se", 0.1233, 0.0053, 0.9889], ["Se", 0.123, 0.0059, 0.1134], ["W", 0.6239, 0.6726, 0.0511], ["Se", 0.289, 0.3402, 0.9889], ["Se", 0.2877, 0.3403, 0.112], ["W", 0.7898, 0.0061, 0.0514], ["Se", 0.4566, 0.6729, 0.9896], ["Se", 0.4561, 0.6723, 0.1129], ["W", 0.6236, 0.1729, 0.0518], ["Se", 0.2892, 0.8376, 0.9892], ["Se", 0.2901, 0.8403, 0.1132], ["W", 0.7892, 0.5048, 0.052], ["Se", 0.4562, 0.1732, 0.9901], ["Se", 0.4556, 0.1727, 0.1131], ["W", 0.9569, 0.8391, 0.051], ["Se", 0.6237, 0.5055, 0.989], ["Se", 0.6218, 0.5058, 0.1137], ["W", 0.9536, 0.3378, 0.0533], ["Se", 0.6231, 0.0062, 0.9895], ["Se", 0.6233, 0.0055, 0.114], ["Ca", 0.7021, 0.6682, 0.6732], ["Ca", 0.8151, 0.9001, 0.2738], ["Ca", 0.3533, 0.0782, 0.8281], ["Ca", 0.4235, 0.0858, 0.4613], ["Ca", 0.9525, 0.9215, 0.6282], ["Ca", 0.4986, 0.5107, 0.2311], ["Ca", 0.4528, 0.4464, 0.4693], ["Ca", 0.7817, 0.6913, 0.4206], ["O", 0.1638, 0.4039, 0.5589], ["O", 0.2454, 0.9808, 0.4009], ["O", 0.4476, 0.7519, 0.7373], ["Ca", 0.0099, 0.4088, 0.751], ["O", 0.4766, 0.6044, 0.6425], ["O", 0.2701, 0.9244, 0.5121], ["O", 0.5432, 0.3039, 0.4399], ["O", 0.3818, 0.7797, 0.5963], ["O", 0.7447, 0.8716, 0.4449], ["O", 0.237, 0.5609, 0.8931], ["O", 0.6415, 0.6152, 0.7625], ["O", 0.7521, 0.9108, 0.6945], ["Ca", 0.7766, 0.5867, 0.5612], ["Ca", 0.1009, 0.9221, 0.3376], ["Ca", 0.465, 0.9598, 0.7457], ["Ca", 0.1425, 0.3649, 0.8501], ["O", 0.0692, 0.1412, 0.8778], ["Ca", 0.5421, 0.826, 0.6581], ["Ca", 0.6529, 0.8296, 0.7717], ["O", 0.4298, 0.6619, 0.4881], ["O", 0.24, 0.3852, 0.4291], ["Ca", 0.0648, 0.2447, 0.6243], ["Ca", 0.4442, 0.21, 0.2749], ["O", 0.5482, 0.1525, 0.8765], ["Ca", 0.1062, 0.2275, 0.4997], ["Ca", 0.1391, 0.8409, 0.2337], ["O", 0.3494, 0.883, 0.8225], ["O", 0.6115, 0.1999, 0.3118], ["O", 0.6761, 0.4563, 0.8378], ["O", 0.3989, 0.3332, 0.7048], ["O", 0.6242, 0.7538, 0.2253], ["O", 0.4966, 0.9362, 0.4336], ["O", 0.21, 0.0338, 0.2693], ["Ca", 0.9438, 0.3831, 0.55], ["O", 0.9561, 0.1188, 0.2994], ["O", 0.0747, 0.7165, 0.3107], ["Ca", 0.3797, 0.5371, 0.7174], ["O", 0.4187, 0.1786, 0.6137], ["O", 0.6874, 0.464, 0.6427], ["O", 0.6629, 0.0363, 0.7961], ["O", 0.7747, 0.3143, 0.7281], ["O", 0.2693, 0.8905, 0.7013], ["Ca", 0.7002, 0.2548, 0.8076], ["Ca", 0.178, 0.2197, 0.2729], ["O", 0.0977, 0.1033, 0.6752], ["Ca", 0.1603, 0.7512, 0.7736], ["O", 0.9115, 0.7783, 0.233], ["Ca", 0.8337, 0.2367, 0.3101], ["O", 0.3159, 0.426, 0.7973], ["Ca", 0.7859, 0.1256, 0.7061], ["Ca", 0.9539, 0.9653, 0.7389], ["Ca", 0.0373, 0.927, 0.8479], ["O", 0.0255, 0.4175, 0.3373], ["Ca", 0.4942, 0.3954, 0.7806], ["O", 0.5532, 0.5662, 0.3981], ["Ca", 0.7223, 0.06, 0.4702], ["O", 0.8071, 0.5184, 0.385], ["O", 0.6523, 0.902, 0.3249], ["O", 0.9668, 0.1809, 0.7604], ["Ca", 0.0166, 0.5777, 0.3811], ["O", 0.9994, 0.5831, 0.7203], ["O", 0.939, 0.2811, 0.4773], ["O", 0.3016, 0.7745, 0.2346], ["O", 0.587, 0.1165, 0.5186], ["Ca", 0.8482, 0.6142, 0.762], ["Ca", 0.5766, 0.0301, 0.3585], ["Ca", 0.0729, 0.7404, 0.6629], ["O", 0.9833, 0.7109, 0.8306], ["Ca", 0.5865, 0.3952, 0.3602], ["O", 0.4832, 0.1778, 0.7647], ["O", 0.8697, 0.2502, 0.6241], ["O", 0.6244, 0.4707, 0.2795], ["O", 0.3433, 0.6963, 0.3547], ["O", 0.8737, 0.8134, 0.345], ["Ca", 0.7636, 0.3505, 0.4458], ["Ca", 0.8336, 0.6257, 0.3014], ["Ca", 0.2828, 0.8051, 0.4101], ["O", 0.7606, 0.7569, 0.5935], ["Ca", 0.1021, 0.9487, 0.4645], ["Ca", 0.271, 0.2011, 0.4063], ["O", 0.6593, 0.9223, 0.5459], ["O", 0.1683, 0.043, 0.7831], ["O", 0.356, 0.2891, 0.2143], ["O", 0.5659, 0.7639, 0.8545], ["Ca", 0.6798, 0.0934, 0.5891], ["Ca", 0.8492, 0.9863, 0.3763], ["O", 0.1433, 0.5609, 0.8043], ["O", 0.9147, 0.3261, 0.8448], ["Ca", 0.5339, 0.9391, 0.867], ["Ca", 0.088, 0.7319, 0.5338], ["Ca", 0.3593, 0.6517, 0.8199], ["Ca", 0.2748, 0.0887, 0.7057], ["Ca", 0.4603, 0.4017, 0.6243], ["Ca", 0.1802, 0.5875, 0.29], ["O", 0.0339, 0.5786, 0.5989], ["O", 0.1225, 0.641, 0.4564], ["Ca", 0.0196, 0.5494, 0.8679], ["Ca", 0.3536, 0.9483, 0.622], ["O", 0.7793, 0.415, 0.5244], ["Ca", 0.179, 0.2599, 0.7384], ["O", 0.8495, 0.8905, 0.8172], ["O", 0.29, 0.19, 0.4925], ["Ca", 0.0189, 0.2771, 0.3996], ["O", 0.9182, 0.7767, 0.6994], ["Ca", 0.444, 0.864, 0.5178], ["Ca", 0.7029, 0.6825, 0.8494], ["Ca", 0.5765, 0.256, 0.6857], ["O", 0.7844, 0.1578, 0.3904], ["O", 0.1656, 0.4162, 0.6857], ["O", 0.9191, 0.7591, 0.4947], ["Ca", 0.215, 0.5235, 0.4829], ["Ca", 0.5592, 0.2903, 0.5388], ["Ca", 0.3548, 0.4904, 0.3546], ["Ca", 0.4731, 0.7615, 0.2813], ["O", 0.569, 0.0431, 0.6655], ["Ca", 0.5359, 0.7552, 0.4141], ["Ca", 0.2286, 0.5668, 0.6186], ["Ca", 0.544, 0.683, 0.5613], ["Ca", 0.872, 0.4406, 0.6574], ["O", 0.047, 0.09, 0.4221], ["Ca", 0.8327, 0.8924, 0.5237], ["O", 0.0215, 0.0727, 0.56], ["O", 0.5486, 0.4861, 0.5446], ["Ca", 0.8686, 0.1041, 0.8325], ["Ca", 0.2286, 0.0783, 0.5649], ["O", 0.3372, 0.5268, 0.2719], ["O", 0.3451, 0.29, 0.3319], ["O", 0.1208, 0.8821, 0.6018], ["H", 0.3245, 0.761, 0.2013], ["H", 0.3282, 0.2252, 0.1874], ["H", 0.8568, 0.7431, 0.2035], ["H", 0.6291, 0.7793, 0.1907], ["H", 0.2907, 0.577, 0.9226], ["H", 0.6654, 0.4107, 0.8692], ["H", 0.0628, 0.1436, 0.9136], ["H", 0.5629, 0.1877, 0.91]]}, "structure_after_r2scan": {"lattice_angstrom": [[11.424, 0.0, 0.0], [-5.712, 9.894, 0.0], [0.0, 0.0, 26.707]], "sites_fractional": [["W", 0.0699, 0.6521, 0.0514], ["Se", 0.7383, 0.32, 0.9883], ["Se", 0.7357, 0.3186, 0.1138], ["W", 0.2382, 0.9861, 0.0506], ["Se", 0.904, 0.6514, 0.988], ["Se", 0.9032, 0.6525, 0.1134], ["W", 0.0711, 0.1533, 0.0504], ["Se", 0.7383, 0.8192, 0.9875], ["Se", 0.7408, 0.8218, 0.112], ["W", 0.2369, 0.4863, 0.0513], ["Se", 0.9038, 0.1543, 0.9881], ["Se", 0.9043, 0.1519, 0.1134], ["W", 0.404, 0.8194, 0.0514], ["Se", 0.0681, 0.4846, 0.9894], ["Se", 0.0703, 0.4859, 0.1143], ["W", 0.403, 0.3187, 0.0512], ["Se", 0.0718, 0.9855, 0.988], ["Se", 0.0716, 0.9865, 0.1132], ["W", 0.5726, 0.6536, 0.051], ["Se", 0.2381, 0.3214, 0.9883], ["Se", 0.2366, 0.3189, 0.1136], ["W", 0.7382, 0.9865, 0.0502], ["Se", 0.4069, 0.6545, 0.9897], ["Se", 0.4051, 0.6527, 0.1139], ["W", 0.5703, 0.1528, 0.0505], ["Se", 0.2371, 0.8179, 0.9884], ["Se", 0.2368, 0.82, 0.1135], ["W", 0.7374, 0.4856, 0.0509], ["Se", 0.4032, 0.1534, 0.988], ["Se", 0.4041, 0.152, 0.1132], ["W", 0.9054, 0.8193, 0.0503], ["Se", 0.5705, 0.4859, 0.9884], ["Se", 0.5706, 0.4855, 0.1133], ["W", 0.9029, 0.319, 0.0516], ["Se", 0.57, 0.9851, 0.9883], ["Se", 0.5718, 0.9868, 0.1133], ["Ca", 0.7103, 0.681, 0.6733], ["Ca", 0.8491, 0.9044, 0.273], ["Ca", 0.3552, 0.0806, 0.8282], ["Ca", 0.4398, 0.0861, 0.4617], ["Ca", 0.9629, 0.9299, 0.6272], ["Ca", 0.5246, 0.5071, 0.2361], ["Ca", 0.4717, 0.4613, 0.4712], ["Ca", 0.8061, 0.7, 0.4218], ["O", 0.1671, 0.4074, 0.5574], ["O", 0.2661, 0.9996, 0.4026], ["O", 0.4447, 0.7503, 0.7396], ["Ca", 0.0183, 0.4146, 0.7466], ["O", 0.4844, 0.6107, 0.6433], ["O", 0.3053, 0.9556, 0.5237], ["O", 0.5459, 0.3054, 0.4383], ["O", 0.3844, 0.7801, 0.5944], ["O", 0.7584, 0.8721, 0.4433], ["O", 0.2182, 0.5431, 0.8952], ["O", 0.6453, 0.617, 0.7624], ["O", 0.7513, 0.9114, 0.6962], ["Ca", 0.7928, 0.5962, 0.5632], ["Ca", 0.1265, 0.9598, 0.3385], ["Ca", 0.4668, 0.9623, 0.7456], ["Ca", 0.1317, 0.3559, 0.8459], ["O", 0.0663, 0.1373, 0.8792], ["Ca", 0.5388, 0.8286, 0.6596], ["Ca", 0.6512, 0.8284, 0.7724], ["O", 0.4479, 0.6557, 0.489], ["O", 0.2636, 0.3969, 0.4264], ["Ca", 0.0678, 0.2495, 0.6217], ["Ca", 0.4765, 0.2213, 0.2766], ["O", 0.5435, 0.1469, 0.8791], ["Ca", 0.1261, 0.2403, 0.4974], ["Ca", 0.1776, 0.8511, 0.2416], ["O", 0.3492, 0.8836, 0.8231], ["O", 0.6369, 0.2032, 0.313], ["O", 0.6717, 0.4513, 0.84], ["O", 0.4025, 0.3346, 0.7049], ["O", 0.6522, 0.7409, 0.2262], ["O", 0.5035, 0.9346, 0.4312], ["O", 0.2473, 0.0544, 0.2661], ["Ca", 0.9525, 0.3954, 0.5461], ["O", 0.9985, 0.1274, 0.304], ["O", 0.1304, 0.7512, 0.32], ["Ca", 0.3842, 0.5388, 0.7169], ["O", 0.4388, 0.19, 0.613], ["O", 0.7003, 0.4762, 0.6464], ["O", 0.6636, 0.0359, 0.7961], ["O", 0.7827, 0.3199, 0.7286], ["O", 0.2757, 0.8941, 0.7006], ["Ca", 0.701, 0.2552, 0.8076], ["Ca", 0.2153, 0.2501, 0.2734], ["O", 0.1001, 0.1087, 0.6748], ["Ca", 0.1631, 0.7515, 0.7731], ["O", 0.9522, 0.7793, 0.2342], ["Ca", 0.8522, 0.2364, 0.3111], ["O", 0.3171, 0.4281, 0.797], ["Ca", 0.7894, 0.128, 0.7054], ["Ca", 0.9565, 0.9694, 0.7389], ["Ca", 0.0362, 0.9256, 0.8462], ["O", 0.0388, 0.4278, 0.3378], ["Ca", 0.4956, 0.3964, 0.7803], ["O", 0.5776, 0.575, 0.3985], ["Ca", 0.7164, 0.0419, 0.4674], ["O", 0.8314, 0.5267, 0.3892], ["O", 0.6888, 0.9257, 0.3148], ["O", 0.9752, 0.1915, 0.7639], ["Ca", 0.0259, 0.5477, 0.4051], ["O", 0.0089, 0.5885, 0.718], ["O", 0.9959, 0.3728, 0.4626], ["O", 0.3232, 0.7686, 0.232], ["O", 0.634, 0.1529, 0.5092], ["Ca", 0.8502, 0.6106, 0.757], ["Ca", 0.598, 0.0286, 0.3565], ["Ca", 0.0808, 0.7473, 0.662], ["O", 0.9771, 0.7076, 0.8292], ["Ca", 0.6141, 0.4082, 0.362], ["O", 0.4867, 0.1783, 0.7651], ["O", 0.8723, 0.2532, 0.6209], ["O", 0.6659, 0.482, 0.281], ["O", 0.3843, 0.7085, 0.3506], ["O", 0.8996, 0.8216, 0.3443], ["Ca", 0.7613, 0.3357, 0.4485], ["Ca", 0.8815, 0.6327, 0.3089], ["Ca", 0.2907, 0.8171, 0.3924], ["O", 0.7718, 0.7667, 0.593], ["Ca", 0.1257, 0.9669, 0.4668], ["Ca", 0.3053, 0.2193, 0.4086], ["O", 0.6608, 0.9249, 0.5424], ["O", 0.1703, 0.0444, 0.783], ["O", 0.3846, 0.2947, 0.2099], ["O", 0.5636, 0.7589, 0.8569], ["Ca", 0.6808, 0.0971, 0.5857], ["Ca", 0.8687, 0.9901, 0.3764], ["O", 0.1385, 0.5563, 0.8051], ["O", 0.9046, 0.319, 0.8516], ["Ca", 0.535, 0.9391, 0.865], ["Ca", 0.1118, 0.7528, 0.5357], ["Ca", 0.3556, 0.6453, 0.8219], ["Ca", 0.2774, 0.0897, 0.7057], ["Ca", 0.4764, 0.4105, 0.6257], ["Ca", 0.2034, 0.5961, 0.296], ["O", 0.0383, 0.5855, 0.5968], ["O", 0.1874, 0.6941, 0.4604], ["Ca", 0.0111, 0.5437, 0.8665], ["Ca", 0.3617, 0.9552, 0.6186], ["O", 0.7897, 0.4305, 0.5224], ["Ca", 0.1834, 0.2636, 0.7367], ["O", 0.8492, 0.8933, 0.8169], ["O", 0.3052, 0.2054, 0.4954], ["Ca", 0.0459, 0.283, 0.3945], ["O", 0.9266, 0.7846, 0.6992], ["Ca", 0.4296, 0.8435, 0.513], ["Ca", 0.7075, 0.6796, 0.8459], ["Ca", 0.5833, 0.2596, 0.6861], ["O", 0.8043, 0.1551, 0.3921], ["O", 0.1688, 0.4191, 0.6843], ["O", 0.9427, 0.7736, 0.4953], ["Ca", 0.2282, 0.5297, 0.4815], ["Ca", 0.566, 0.2985, 0.5363], ["Ca", 0.3835, 0.4995, 0.355], ["Ca", 0.5028, 0.7657, 0.278], ["O", 0.5762, 0.0472, 0.6654], ["Ca", 0.5457, 0.7525, 0.4164], ["Ca", 0.2328, 0.5689, 0.6174], ["Ca", 0.5555, 0.6904, 0.5631], ["Ca", 0.8788, 0.4439, 0.6551], ["O", 0.0674, 0.1002, 0.4227], ["Ca", 0.8439, 0.8968, 0.523], ["O", 0.03, 0.0825, 0.5569], ["O", 0.5646, 0.495, 0.5471], ["Ca", 0.8661, 0.1015, 0.8334], ["Ca", 0.2435, 0.096, 0.5678], ["O", 0.3493, 0.5171, 0.2714], ["O", 0.3783, 0.303, 0.3316], ["O", 0.1304, 0.8948, 0.603], ["H", 0.3348, 0.7328, 0.2009], ["H", 0.331, 0.1984, 0.2041], ["H", 0.8788, 0.7213, 0.2124], ["H", 0.6587, 0.7705, 0.1921], ["H", 0.2771, 0.5584, 0.9231], ["H", 0.6563, 0.4044, 0.8715], ["H", 0.0673, 0.1481, 0.9149], ["H", 0.5868, 0.2, 0.9083]]}, "definitions": "The barrier for holes is the channel's valence edge less the insulator's, and that for electrons is the insulator's conduction edge less the channel's. By our own rule, the glass's valence edge passes over one filled level for every 20 anions, which in oxides usually puts it 0.2 to 0.7 eV under the highest, and with nitrogen can put it further. Its conduction edge passes over up to as many empty levels that are spread over fewer than ten atoms.", "notes_on_the_results": {"caveats": ["Half or more of this design's stacks partly crystallised, so its mean barriers aren't those of a wholly amorphous insulator."]}, "run_times": ["r²SCAN and HSE06 on the channel in our DFT code, 2 runs (3 to 12 atoms): 24 to 45 s each on 16 vCPUs (AMD EPYC, Intel Xeon).", "melt, quench and vibrations of the glass with PET-MAD, 6 runs (112 atoms): 1,870 to 2,284 s each on 4 vCPUs (AMD EPYC).", "r²SCAN relaxation of the glass in our DFT code, 6 runs (112 atoms): 133 to 741 s each on 16 vCPUs (AMD EPYC).", "levels of the glass in our DFT code, once with HSE06 and twice with dielectric-dependent PBE0, 6 runs (112 atoms): 326 to 710 s each on 16 vCPUs (AMD EPYC, Intel Xeon).", "melt and quench of the film with PET-MAD, 16 runs (144 atoms): 1,936 to 2,620 s each on 4 vCPUs (AMD EPYC).", "relaxation of the sheet on the film with PET-MAD and D3, 16 runs (180 atoms): 167 to 619 s each on 4 vCPUs (AMD EPYC, Intel Xeon).", "r²SCAN+rVV10 relaxation of the stack in our DFT code, 16 runs (180 atoms): 101 to 288 s each on 16 vCPUs (AMD EPYC, Intel Xeon)."]}